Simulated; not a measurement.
{"formula": "SrBeAsH", "space_group": "P3m1", "property": "elastic stiffness", "method": {"name": "r²SCAN, from the stresses under strains of about 1% with the atoms relaxed, at 0 K", "program": "dft", "known_error": "In our tests of r²SCAN on semiconductors and insulators without moments, the bulk modulus was typically 6% from the measured one (167 crystals), and the shear modulus 4%, mostly too high (57)."}, "notes": ["The constants are the independent ones, in Voigt's notation, with x along a and y in the plane of a and b.", "The first three moduli are a polycrystal's, as Hill's means of Reuss's and Voigt's bounds, and they give the sound speeds and the Debye temperature. The hydrostatic bulk modulus is a single crystal's, in the limit of zero pressure. The minimum conductivity is Cahill's estimate of what vibrations alone would carry in the same solid fully disordered, at high temperature, and isn't the crystal's.", "An elastically stable crystal can still have unstable vibrations.", "The remaining notes are on the crystal's structure and ground state.", "The gap in r²SCAN is typically 20 to 30% too narrow, by our tests."], "values": {"bulk_modulus_GPa": 62.6, "shear_modulus_GPa": 51.5, "young_modulus_GPa": 121, "poisson_ratio": 0.18, "elastically_stable": true, "elastic_constants_GPa": {"C11": 148, "C12": 31.0, "C13": 27.2, "C33": 104, "C44": 53.3, "C14": -18.2}, "density_g_per_cm3": 4.38, "hydrostatic_bulk_modulus_GPa": 61.7, "bulk_modulus_bounds_GPa": [61.7, 63.5], "shear_modulus_bounds_GPa": [49.0, 54.1], "universal_anisotropy_index": 0.55, "bulk_over_shear_modulus": 1.22, "young_moduli_along_x_y_z_GPa": [128, 128, 96.0], "linear_compressibilities_along_x_y_z_per_TPa": [4.48, 4.48, 7.25], "longitudinal_sound_speed_km_per_s": 5.47, "transverse_sound_speed_km_per_s": 3.43, "mean_sound_speed_km_per_s": 3.78, "debye_temperature_K": 443, "minimum_lattice_thermal_conductivity_W_per_m_K": 1.1}, "structure": {"cell": {"a": 3.999, "c": 4.719}, "sites": [["Sr", "1a", 0, 0, 0], ["Be", "1b", "1/3", "2/3", 0.4327], ["As", "1c", "2/3", "1/3", 0.5339], ["H", "1b", "1/3", "2/3", 0.1236]], "relaxed_in": "r²SCAN", "starting_structure": "a calculated one from the Alexandria database"}, "ground_state": {"method": "r²SCAN", "program": "dft", "energy_above_hull_meV_per_atom": 0, "magnetic_order": "none"}, "run_times": {"this_property": ["r²SCAN relaxation in a fixed cell for the elastic constants, 4 runs (4 atoms, 288 k-points): from 16 s (3 steps) to 20 s (4 steps) on 4 vCPUs (Intel Xeon), summing to 72 s."]}}